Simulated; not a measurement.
{"formula": "FeSiP3O11", "space_group": "R-3c", "property": "surface energy and band edges", "of": {"face": "(1 0 -1 4)", "terminations": ["PO, with O at 0.19 Å beneath it as cut", "FeO2, with 2 O at 0.62 Å beneath it as cut"]}, "method": {"name": "r²SCAN+U (U = 2.5 eV on Fe) on a slab", "program": "dft"}, "notes": ["The cut breaks 5.9 Fe–O (1.99 to 2.03 Å) and 3.0 P–O (1.58 to 1.60 Å) bonds per nm², for the two new faces together.", "The slab's two sides differ, so its energy and stress are their means, and any pair of numbers is in the order of the terminations.", "With a U, the d or f electrons at a face may have several states, and no other was sought.", "The slab is bare and stoichiometric. A learned potential (PET-OMat) chose its cut.", "The remaining notes are on the crystal's structure and ground state.", "In our tests on oxides, the gap in r²SCAN with a U missed measured ones by 0.5 eV on average, and was about as often too wide as too narrow.", "r²SCAN+U can choose the wrong magnetic order, or give one to a crystal that really has none."], "caution": "Some of these results are doubtful; see the notes after them.", "values": {"mean_surface_energy_J_per_m2": null, "ionisation_energy_eV": null, "electron_affinity_eV": null}, "structure": {"cell": {"a": 8.326, "c": 39.23}, "sites": [["Fe", "12c", 0, 0, 0.158], ["Si", "12c", 0, 0, 0.0402], ["P", "36f", 0.0005, 0.2945, 0.2133], ["O", "6b", 0, 0, 0], ["O", "18e", 0.2101, 0, 0.25], ["O", "36f", 0.0434, 0.2016, 0.5534], ["O", "36f", 0.0771, 0.2199, 0.8719], ["O", "36f", 0.0898, 0.2256, 0.1887]], "relaxed_in": "r²SCAN+U (U = 2.5 eV on Fe)", "starting_structure": "a measured one from the Crystallography Open Database", "slab": {"atoms": 192, "thickness_A": 17.4, "surface_cell": {"a": 8.33, "b": 16.23, "gamma": 90.0}}}, "ground_state": {"method": "r²SCAN+U", "program": "dft", "energy_above_hull_meV_per_atom": 0, "magnetic_order": "antiferromagnetic"}, "notes_on_the_results": {"notes": ["As cut, the slab has an electric field inside, from a polar cut or from charge that passes between its sides, and it wasn't relaxed. Another termination of this face needn't have one. Such a field tilts a slab's levels, and makes its energy depend on its thickness. So its figures are unreliable, and none is given as a value."], "on_the_method": {"known_error": "None applies, since it gives no value."}}, "run_times": {"this_property": ["The learned potential PET-OMat, first guess at the structure, which DFT may not use (64 atoms): 11 s on 4 vCPUs (AMD EPYC).", "The learned potential PET-OMat, screening and relaxations of candidate slabs, 8 runs: from 9 s (at most 96 atoms) to 26 min (at most 200 atoms, 11 faces) on 16 vCPUs (AMD EPYC), summing to 59 min.", "r²SCAN+U single point, 17 runs (spin-polarised): from 25 s (64 atoms, 24 k-points) to 23 min (192 atoms, 16 k-points, cell with vacuum) on 16 vCPUs (AMD EPYC), summing to 1.9 h.", "r²SCAN+U single point, 2 runs (192 atoms, 28 k-points, spin-polarised, cell with vacuum): 25 to 27 min each on 32 vCPUs (AMD EPYC).", "r²SCAN+U relaxation in a fixed cell, 4 runs (spin-polarised, cell with vacuum): from 4.8 min (128 atoms, 4 k-points, 9 steps) to 38 min (192 atoms, 4 k-points, 17 steps) on 16 vCPUs (AMD EPYC), summing to 64 min.", "r²SCAN+U relaxation in a fixed cell (192 atoms, 9 k-points, spin-polarised, cell with vacuum, 3 steps): 7.3 min on 32 vCPUs (AMD EPYC).", "r²SCAN+U single point with band energies, 2 runs (spin-polarised): 20 s (64 atoms, 16 k-points, bands at 1 k-point) and 14 min (192 atoms, 12 k-points, bands at 14 k-points, cell with vacuum) on 16 vCPUs (AMD EPYC).", "HSE06 single point, 2 runs (spin-polarised): 2.1 min (64 atoms, 16 k-points) and 13 min (128 atoms, 4 k-points, cell with vacuum) on 16 vCPUs (AMD EPYC).", "Together these used 103 vCPU-hours.", "These runs were for 5 cuts of its faces together."]}}